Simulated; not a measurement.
{"material": "amorphous SiO₂/largely crystalline HfO₂ with an oxide layer of 75% Sc and 25% La", "family": "dipole layers between amorphous silica and largely crystalline hafnia", "design": {"dopant": "La", "codopant": "Sc", "share": 75}, "added_cations_1e14_per_cm2": {"La": 1.81, "Sc": 5.44}, "method": "Learned potentials made this structure. NEP89 quenched the two films, and PET-MAD relaxed them, and then, with every mass set to 25 u, melted the middle of the stack at 5000 K, held it at 3200 K for 4.5 ps, cooled it to 1400 K in 9 ps and then to 100 K, and relaxed it. r²SCAN at 500 eV (PAW, Γ point, dipole correction) then relaxed it for up to 12 steps, towards 0.12 eV/Å. Atoms tagged 0 stayed where the potentials put them, and those tagged 2 moved as one body. The undoped stacks' and crystalline oxides' values were calculated beforehand in the DFT code, with the same PAW files. A threshold shift is the vacuum step of a blank, which is the same stack with a layer of HfO₂, less this stack's.", "check_against_measurements": "This method missed its check: for six elements, differences between mean shifts were 0.32 V off, where 0.25 was allowed and predicting no change gives 0.44. That supports a large change's direction, and not its size. The other quantities are unchecked. Measured with Sc alone, in other stacks: −0.05 V for a whole film of its oxide, with fixed charge taken out (Adachi et al., ECS Transactions 11(4), 157, 2007).", "limits": "There is no silicon channel, gate metal or fixed charge, and the layer was put at the interface by hand. The potentials have no explicit long-range electrostatics. PET-MAD's energies favour large dipoles more than r²SCAN's do, so it probably exaggerates differences between layers. The slab's free faces can set its gap. The melt's height is fixed by an assumed volume for each oxide, which the added thickness mostly repeats.", "note": "This is one small glass. Its step scatters from glass to glass by 0.6 to 1.2 V, depending on the layer, so only the mean of many is a prediction. A state's shares are as the DFT code divides it among the atoms, and another division would give other shares.", "zero_of_the_shifts": "The blank only adds HfO₂ to HfO₂, which should shift nothing, yet its vacuum step lies 0.26 ± 0.05 V from that of the stack with no layer, for an unknown cause. So the zero of these shifts is unsure by about that much, and those from the blank were mostly more negative than the measured ones.", "threshold_shift_of_all_cells_V": {"mean": -0.344, "standard_error": 0.061, "cells": 128, "mean_from_the_stack_with_no_layer": -0.079}, "r2SCAN": {"vacuum_step_hafnia_less_silica_eV": -1.121, "slab_gap_eV": 4.143, "highest_filled_state_shares": {"O": 0.94, "Si": 0.02, "Hf": 0.0, "La": 0.02, "Sc": 0.02}, "lowest_empty_state_shares": {"O": 0.46, "Si": 0.03, "Hf": 0.21, "La": 0.04, "Sc": 0.26}, "threshold_shift_V": 0.094, "largest_force_left_eV_per_angstrom": 0.405, "dopants": {"La": {"effective_coordination_number": 4.96, "oxygen_bond_angstrom": 2.383, "share_of_its_oxygens_on_Si": 0.5, "share_of_its_oxygens_on_Hf": 0.12}, "Sc": {"effective_coordination_number": 4.59, "oxygen_bond_angstrom": 2.048, "share_of_its_oxygens_on_Si": 0.42, "share_of_its_oxygens_on_Hf": 0.54}}, "Si_O_Si_bridges": 42, "oxygens_on_one_Si": 11, "O_O_bonds": 0}, "structure_from_the_learned_potentials": {"cell_angstrom": [10.5, 10.5, 29.0], "elements": "O Si O Si O O O O O O Si O Si O O O O Si O Si O O O Si O O Si O O O O Si Si Si O O Si O Si O O O O O O O Si Si Si O Si O Si Si O Si O O O O Si O Si Si O O O O O O Si O O Hf O O O O O O O Hf O O Hf O O Hf Hf Hf Hf O O O O O Hf O O O O O Hf O Hf Hf Hf O Hf O Hf Hf O O O Hf O Hf Hf O O O O Hf O O O O O O Hf O O Hf O O Hf O O Hf Hf O O O O La Sc O O La O Sc Sc O O O Sc Sc Sc O O O O O", "tags": "10001100010110110101101110011001111100011100111000100111100001000000010011211212221112221112221121211221212112211211211221221222211222112112221111111111111111111111", "positions_angstrom": [[1.544, 3.719, 9.764], [8.499, 0.38, 6.464], [6.005, 5.307, 8.057], [9.253, 5.872, 6.999], [8.14, 4.697, 12.298], [6.785, 3.98, 10.162], [2.183, 1.842, 8.245], [8.112, 10.235, 7.908], [0.698, 2.908, 6.325], [6.6, 8.763, 9.06], [9.8, 2.844, 7.172], [9.664, 5.238, 10.311], [1.039, 2.206, 9.347], [5.594, 0.103, 7.438], [3.308, 3.353, 11.74], [7.443, 9.625, 14.589], [1.512, 9.627, 7.914], [6.393, 8.026, 10.446], [10.091, 1.973, 8.508], [9.098, 6.687, 9.876], [4.231, 4.058, 9.491], [7.318, 10.379, 5.452], [6.31, 0.775, 9.882], [2.946, 4.225, 10.427], [6.681, 9.064, 11.647], [7.854, 5.862, 6.167], [1.434, 7.113, 6.15], [8.662, 7.971, 13.163], [2.716, 8.325, 9.907], [1.994, 0.681, 5.885], [9.397, 4.352, 7.538], [10.145, 7.583, 12.495], [0.534, 1.869, 12.294], [3.122, 3.101, 13.357], [8.121, 7.853, 19.633], [4.999, 7.248, 10.364], [5.011, 2.874, 6.249], [5.503, 6.865, 5.949], [4.252, 7.87, 5.957], [7.457, 6.622, 10.51], [0.754, 8.493, 13.117], [0.979, 1.412, 10.76], [9.069, 6.907, 8.263], [4.816, 9.271, 5.241], [9.798, 7.784, 10.849], [2.742, 5.807, 10.706], [6.893, 5.075, 11.363], [2.5, 8.381, 8.305], [2.096, 2.129, 6.641], [8.59, 2.023, 6.442], [3.462, 7.244, 10.878], [5.71, 4.23, 5.668], [5.738, 3.947, 8.933], [9.711, 4.762, 11.889], [9.966, 0.813, 12.833], [7.643, 8.026, 14.478], [10.372, 5.977, 12.738], [1.685, 7.072, 7.77], [0.053, 6.23, 6.031], [9.991, 10.393, 6.158], [1.025, 9.971, 6.384], [5.602, 5.367, 12.185], [6.66, 10.376, 8.62], [6.28, 5.552, 6.456], [3.852, 8.416, 7.424], [5.303, 1.534, 5.367], [3.381, 3.003, 6.215], [5.571, 2.79, 7.794], [1.128, 8.597, 5.555], [3.03, 4.607, 14.014], [5.718, 0.02, 5.815], [2.946, 6.941, 5.464], [1.14, 2.565, 19.818], [6.511, 6.201, 16.429], [6.385, 9.202, 21.939], [8.141, 5.318, 20.132], [1.131, 7.894, 20.001], [6.383, 3.955, 21.94], [2.954, 5.41, 18.098], [8.136, 3.629, 23.751], [8.135, 8.881, 23.752], [4.633, 5.07, 22.234], [2.739, 0.102, 18.122], [9.911, 10.465, 18.126], [9.875, 1.435, 19.583], [9.884, 9.203, 21.936], [1.142, 1.187, 23.699], [8.134, 10.318, 22.226], [1.126, 4.058, 18.38], [2.892, 1.485, 19.583], [8.132, 4.01, 18.465], [9.887, 1.229, 21.745], [4.636, 1.187, 23.698], [2.881, 3.956, 21.941], [2.904, 2.941, 17.992], [4.907, 4.991, 16.25], [4.635, 10.317, 22.227], [4.624, 0.074, 19.938], [1.132, 3.627, 23.759], [9.839, 5.333, 18.334], [4.359, 9.773, 16.099], [6.384, 6.48, 21.749], [2.884, 7.733, 23.33], [9.874, 2.878, 18.059], [2.883, 2.48, 23.326], [4.651, 4.052, 18.412], [9.884, 2.483, 23.327], [2.777, 8.103, 18.013], [1.134, 9.285, 18.525], [1.13, 8.88, 23.753], [1.134, 5.068, 22.233], [9.89, 6.775, 19.702], [3.528, 7.565, 12.45], [2.886, 1.233, 21.738], [8.11, 0.041, 20.034], [2.905, 6.762, 19.621], [4.63, 3.627, 23.754], [6.342, 6.813, 19.685], [4.513, 9.35, 18.095], [9.887, 3.952, 21.94], [8.127, 1.19, 23.696], [1.187, 5.33, 20.041], [1.14, 6.44, 23.702], [1.133, 10.319, 22.225], [6.192, 7.806, 17.675], [2.889, 6.483, 21.746], [2.882, 9.208, 21.944], [9.884, 6.479, 21.749], [8.136, 6.439, 23.704], [8.107, 2.528, 19.862], [6.366, 1.383, 19.546], [6.382, 1.23, 21.74], [4.635, 8.877, 23.752], [6.385, 7.731, 23.331], [6.287, 7.084, 14.454], [6.375, 2.836, 17.985], [9.884, 7.735, 23.328], [4.648, 2.594, 19.835], [4.592, 5.337, 20.082], [6.382, 2.482, 23.324], [8.136, 5.069, 22.231], [4.634, 6.436, 23.708], [1.107, 0.071, 20.114], [4.643, 7.905, 19.746], [6.391, 5.336, 18.334], [5.638, 0.824, 15.09], [9.832, 6.165, 16.532], [8.369, 7.444, 15.789], [3.357, 7.079, 15.073], [2.812, 9.139, 14.219], [1.787, 2.081, 13.339], [8.148, 9.397, 18.337], [8.306, 10.268, 12.833], [10.408, 3.371, 12.128], [10.188, 7.838, 17.846], [6.928, 1.103, 12.886], [5.579, 0.394, 11.736], [2.876, 5.429, 15.97], [4.446, 6.18, 13.62], [0.959, 4.996, 16.386], [8.115, 4.982, 16.496], [6.407, 10.494, 17.996], [4.327, 2.354, 14.072], [4.423, 10.258, 13.196]]}, "structure_after_r2SCAN": {"cell_angstrom": [10.5, 10.5, 29.0], "elements": "O Si O Si O O O O O O Si O Si O O O O Si O Si O O O Si O O Si O O O O Si Si Si O O Si O Si O O O O O O O Si Si Si O Si O Si Si O Si O O O O Si O Si Si O O O O O O Si O O Hf O O O O O O O Hf O O Hf O O Hf Hf Hf Hf O O O O O Hf O O O O O Hf O Hf Hf Hf O Hf O Hf Hf O O O Hf O Hf Hf O O O O Hf O O O O O O Hf O O Hf O O Hf O O Hf Hf O O O O La Sc O O La O Sc Sc O O O Sc Sc Sc O O O O O", "tags": "10001100010110110101101110011001111100011100111000100111100001000000010011211212221112221112221121211221212112211211211221221222211222112112221111111111111111111111", "positions_angstrom": [[1.541, 3.69, 9.787], [8.499, 0.38, 6.464], [6.005, 5.307, 8.057], [9.253, 5.872, 6.999], [8.056, 4.738, 12.319], [6.792, 3.969, 10.153], [2.183, 1.842, 8.245], [8.112, 10.235, 7.908], [0.698, 2.908, 6.325], [6.586, 8.761, 9.041], [9.8, 2.844, 7.172], [9.578, 5.209, 10.298], [1.029, 2.193, 9.342], [5.594, 0.103, 7.438], [3.325, 3.141, 11.697], [7.373, 9.522, 14.607], [1.512, 9.627, 7.914], [6.319, 8.012, 10.412], [10.091, 1.973, 8.508], [9.024, 6.659, 9.862], [4.233, 4.039, 9.494], [7.318, 10.379, 5.452], [6.332, 0.797, 9.863], [2.962, 4.143, 10.46], [6.552, 9.059, 11.617], [7.854, 5.862, 6.167], [1.434, 7.113, 6.15], [8.478, 7.872, 13.063], [2.678, 8.276, 9.899], [1.994, 0.681, 5.885], [9.397, 4.352, 7.538], [9.996, 7.563, 12.446], [0.383, 1.811, 12.221], [2.954, 2.968, 13.311], [7.854, 7.32, 19.256], [4.953, 7.198, 10.259], [5.011, 2.874, 6.249], [5.503, 6.865, 5.949], [4.252, 7.87, 5.957], [7.386, 6.61, 10.489], [0.517, 8.567, 13.058], [0.917, 1.361, 10.722], [9.069, 6.907, 8.263], [4.816, 9.271, 5.241], [9.716, 7.769, 10.807], [2.754, 5.723, 10.776], [6.805, 5.064, 11.362], [2.5, 8.381, 8.305], [2.096, 2.129, 6.641], [8.59, 2.023, 6.442], [3.445, 7.186, 10.849], [5.71, 4.23, 5.668], [5.738, 3.947, 8.933], [9.626, 4.743, 11.875], [9.772, 0.786, 12.712], [7.463, 7.928, 14.367], [10.3, 5.968, 12.716], [1.685, 7.072, 7.77], [0.053, 6.23, 6.031], [9.991, 10.393, 6.158], [1.025, 9.971, 6.384], [5.472, 5.307, 12.126], [6.66, 10.376, 8.62], [6.28, 5.552, 6.456], [3.852, 8.416, 7.424], [5.303, 1.534, 5.367], [3.381, 3.003, 6.215], [5.571, 2.79, 7.794], [1.128, 8.597, 5.555], [2.694, 4.509, 13.764], [5.718, 0.02, 5.815], [2.946, 6.941, 5.464], [0.762, 2.046, 19.45], [6.315, 5.926, 16.073], [6.044, 8.671, 21.582], [7.729, 4.784, 19.742], [0.838, 7.39, 19.69], [6.041, 3.424, 21.584], [2.75, 4.909, 17.733], [7.794, 3.098, 23.395], [7.793, 8.349, 23.396], [4.291, 4.538, 21.877], [2.377, -0.401, 17.779], [9.568, 9.903, 17.788], [9.518, 0.906, 19.206], [9.542, 8.672, 21.579], [0.8, 0.656, 23.342], [7.792, 9.787, 21.869], [0.78, 3.532, 17.996], [2.516, 0.963, 19.25], [7.78, 3.534, 18.053], [9.545, 0.697, 21.388], [4.294, 0.656, 23.342], [2.54, 3.425, 21.584], [2.579, 2.423, 17.712], [4.631, 5.113, 15.463], [4.294, 9.786, 21.87], [4.286, -0.44, 19.578], [0.791, 3.096, 23.402], [9.483, 4.804, 17.986], [4.157, 9.5, 15.866], [6.043, 5.948, 21.393], [2.542, 7.202, 22.974], [9.519, 2.362, 17.673], [2.542, 1.949, 22.969], [4.301, 3.505, 18.174], [9.543, 1.951, 22.97], [2.5, 7.594, 17.685], [0.823, 8.758, 18.187], [0.788, 8.349, 23.396], [0.792, 4.536, 21.877], [9.619, 6.26, 19.342], [3.515, 7.607, 12.377], [2.545, 0.702, 21.382], [7.754, -0.466, 19.691], [2.615, 6.254, 19.28], [4.288, 3.096, 23.398], [6.05, 6.287, 19.333], [4.208, 8.885, 17.773], [9.546, 3.421, 21.583], [7.786, 0.659, 23.34], [0.878, 4.811, 19.645], [0.799, 5.908, 23.346], [0.791, 9.788, 21.869], [5.959, 7.452, 17.418], [2.547, 5.952, 21.39], [2.541, 8.676, 21.587], [9.542, 5.948, 21.392], [7.794, 5.908, 23.348], [7.752, 2.035, 19.446], [6.042, 0.884, 19.22], [6.041, 0.698, 21.384], [4.294, 8.345, 23.396], [6.044, 7.2, 22.974], [6.069, 7.093, 14.261], [5.971, 2.352, 17.576], [9.543, 7.204, 22.972], [4.313, 2.08, 19.561], [4.288, 4.807, 19.768], [6.041, 1.95, 22.967], [7.794, 4.538, 21.875], [4.293, 5.905, 23.352], [0.766, -0.434, 19.765], [4.346, 7.365, 19.42], [5.969, 4.882, 17.868], [5.476, 0.709, 15.052], [9.556, 5.679, 16.183], [8.142, 7.153, 15.622], [2.827, 6.986, 14.816], [2.608, 9.127, 14.019], [1.635, 1.946, 13.26], [7.759, 8.881, 17.96], [8.148, 10.21, 12.809], [10.293, 3.334, 12.082], [10.034, 7.241, 17.495], [6.77, 1.037, 12.92], [5.451, 0.424, 11.67], [2.524, 5.305, 15.686], [4.24, 6.065, 13.589], [0.677, 4.531, 16.09], [7.813, 4.559, 16.109], [6.11, 10.081, 17.657], [4.066, 2.33, 14.252], [4.259, 10.356, 13.068]]}, "run_times": ["melt and quench of 2 cells with the learned potential PET-MAD, 64 runs (164 atoms): 1,986 to 5,424 s each on 4 vCPUs (AMD EPYC, Intel Xeon).", "r²SCAN relaxation, 128 runs (164 atoms): 110 to 802 s each on 16 vCPUs (AMD EPYC, Intel Xeon).", "HSE06 single point, 4 runs (164 atoms): 373 to 626 s each on 16 vCPUs (AMD EPYC, Intel Xeon)."]}